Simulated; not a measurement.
{"formula": "MnGeOTe", "space_group": "P2_1/m", "property": "dielectric response", "method": {"name": "r²SCAN finite displacements for the vibrations and the Born charges, by forces and Berry phases, and HSE06 perturbation theory for the electronic permittivity, at 0 K, in its magnetic order", "program": "dft", "known_error": "In our tests of this method on magnetic insulators in which HSE06 gave a value, most of them with a U, the electronic permittivity was typically 5% from the measured one (12 crystals, whose mean errors reached 10%), and the static one typically 7% (15, many measured at room temperature, whose mean errors reached 21%)."}, "notes": ["Perturbation theory here doesn't take r²SCAN with spin, so the electronic permittivity is HSE06's, on the same structure.", "The indices and the reflectance, at normal incidence, hold well below the gap and above the vibrations, and the polarisability is by Clausius and Mossotti's relation. A single permittivity is a mean over directions, and the single index and the reflectance follow from the mean electronic permittivity. The principal indices are listed lowest first, and the birefringence is their spread.", "Tensors have x along a and y in the plane of a and b, and a Born tensor is that of the atom at its site's listed position, with a row for each direction of the field.", "The listed frequencies are harmonic, at Γ and transverse, with each degenerate set given once, and a negative one is imaginary. Stability away from Γ wasn't calculated.", "The values leave out spin–orbit coupling.", "The remaining notes are on the crystal's structure and ground state.", "r²SCAN can choose the wrong magnetic order, or give one to a crystal that really has none."], "caution": "Some of these results are doubtful; see the notes after them.", "values": {"static_permittivity": null, "electronic_permittivity": 9.39, "ionic_permittivity": null, "refractive_index": 3.06, "principal_refractive_indices": [2.831, 3.102, 3.245], "birefringence": 0.414, "reflectance_below_the_gap": 0.258, "electronic_polarisability_Å3_per_formula_unit": 13.5, "static_permittivity_tensor": null, "electronic_permittivity_tensor": [[9.55, 0, 0.32], [0, 10.5, 0], [0.32, 0, 8.08]], "born_charges_e": [{"site": "Mn", "mean": 2.37, "tensor": [[2.72, 0, -0.26], [0, 2.76, 0], [-0.11, 0, 1.62]]}, {"site": "Ge", "mean": 3.44, "tensor": [[2.64, 0, -0.08], [0, 4.36, 0], [-0.86, 0, 3.32]]}, {"site": "O", "mean": -3.31, "tensor": [[-2.52, 0, 0.39], [0, -4.08, 0], [1.07, 0, -3.34]]}, {"site": "Te", "mean": -2.5, "tensor": [[-2.84, 0, -0.05], [0, -3.05, 0], [-0.1, 0, -1.61]]}], "infrared_active_frequencies_cm-1": [-185, 65, 66, 87, 141, 157, 167, 293, 509], "permittivity_that_each_adds": null, "other_optical_frequencies_cm-1": [-73, 56, 59, 89, 110, 144, 146, 174, 260, 298, 398, 520], "highest_polar_longitudinal_frequency_cm-1": 585}, "structure": {"cell": {"a": 4.084, "b": 3.831, "c": 9.794, "beta": 90.52}, "sites": [["Mn", "2e", 0.2202, 0.25, 0.1213], ["Ge", "2e", 0.1775, 0.25, 0.4048], ["O", "2e", 0.7887, 0.25, 0.5057], ["Te", "2e", 0.2698, 0.25, 0.8368]], "relaxed_in": "r²SCAN", "starting_structure": "a calculated one from the Open Quantum Materials Database"}, "ground_state": {"method": "r²SCAN", "program": "dft", "energy_above_hull_meV_per_atom": 256, "magnetic_order": "antiferromagnetic"}, "notes_on_the_results": {"notes": ["The static permittivity is too unsure to count as a result. A vibration at Γ is imaginary, at 185i cm⁻¹, so in r²SCAN the crystal would distort, unless zero-point motion or heat holds it. The ions' response holds only at a minimum. Moving the atoms along the vibration at 185i cm⁻¹ would lower the space group to P2_1. From the electrons and the real vibrations alone, the static permittivity would be 19.6 along b, and from 14.5 to 17.2 in the plane of a and c, with a mean of 17.1. That leaves out a polar vibration that came out imaginary or at zero, so a real crystal's value may be far higher for a field along that vibration's dipole.", "The lowest optical vibration's kinetic energy is 72% O and 27% Ge, and the highest one's 96% O.", "Where the gap without exact exchange is narrow or closed, as it is here, HSE06's electronic permittivity can be far off.", "Whether it has a gap depends on its magnetic state, since it is a metal in at least one other that was tried.", "The structure's symmetry forbids piezoelectricity.", "For comparison, the crystal was relaxed again and calculated wholly in PBEsol, with a U of 3.9 eV on Mn. Its volume there is 1.9% smaller. Its gap on the k-mesh is then 0.86 eV. That gives a mean electronic permittivity of 11.67 and no firm static one, with the lowest vibration at 135i cm⁻¹. That relaxation, and any run in PBEsol with phonons or Berry phases, count in this record's times, but not in its values.", "The remaining notes are on the crystal's structure and ground state.", "The crystal's relaxation began in space group P4/nmm with 8 atoms in the primitive cell, and didn't keep that symmetry.", "Another structure of this formula, one from OQMD in space group Pbca, lies 110 meV per atom below the crystal.", "Without a U, the gap in r²SCAN of a compound with moments on an open d shell can be several times too narrow."]}, "run_times": {"this_property": ["r²SCAN finite-difference Γ-point phonons with their ground state (16 atoms, 72 k-points, spin-polarised): 5.5 min on 16 vCPUs (Intel Xeon).", "r²SCAN single point with Berry-phase polarisation, 17 runs (16 atoms, 200 k-points, spin-polarised): 22 s to 2.1 min each on 16 vCPUs (Intel Xeon), summing to 23 min.", "HSE06 single point (16 atoms, 30 k-points, spin-polarised): 84 s on 16 vCPUs (Intel Xeon).", "HSE06 DFPT permittivity and Born charges with their ground state (16 atoms, 30 k-points, further k-points of its own for the field's response, spin-polarised): 46 min on 32 vCPUs (Intel Xeon).", "PBEsol+U single point (16 atoms, 36 k-points, spin-polarised): 15 s on 4 vCPUs (AMD EPYC).", "PBEsol+U single point, 2 runs (16 atoms, spin-polarised): 11 s (128 k-points) and 11 s (120 k-points) on 16 vCPUs (AMD EPYC).", "PBEsol+U relaxation (16 atoms, 72 k-points, spin-polarised, 8 steps): 21 s on 16 vCPUs (AMD EPYC).", "PBEsol+U single point with band energies, 3 runs (16 atoms, 120 k-points, spin-polarised): from 13 s (bands at 10 k-points) to 50 s (bands at 139 k-points) on 16 vCPUs (AMD EPYC), summing to 79 s.", "PBEsol+U DFPT Γ-point phonons, permittivity and Born charges with their ground state (16 atoms, 72 k-points, 160-point k-mesh for the density and further k-points of its own for the field's response, spin-polarised): 6.8 min on 16 vCPUs (Intel Xeon).", "Together these used 35 vCPU-hours."]}}